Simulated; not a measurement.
{"formula": "Pb2NbO2(SeO3)2Cl", "space_group": "P2_1", "property": "point defect", "of": {"defect": "W on Nb's site"}, "method": {"name": "HSE06 supercell at one k-point, with the atoms held where r²SCAN left them after a search in PBEsol, and corrected for its size", "program": "VASP 6.6.1, with our DFT code for the band gap and the permittivities, and pydefect 0.10.1 for the correction"}, "notes": ["Charges from +1 to −1 were calculated, in a supercell of 56 atoms whose images lie 10.2 Å apart. There, at one mean-value k-point, away from Γ, VASP relaxed eleven defect structures with PBEsol, and then, with r²SCAN, the best at each charge that the defect held. A relaxation stops, often at its first step in the second functional, once it is predicted to gain under 4 meV more in the first or 8 meV in the second, and that gain is counted. One that runs out of steps may have up to 50 meV left. The size correction (after Kumagai and Oba) uses a static permittivity of 13 to 29 by axis.", "Each charge's spin was chosen at a k-point that splits degenerate levels, and in PBEsol unless another came close there, so a higher one may be the true one. Only the nearest neighbours are listed, so longer bonds may be left out.", "In such a compound of Nb and Pb, HSE06's gap may be too wide as well as too narrow, and the levels' depths err with it.", "Spin–orbit coupling is left out, though it is strong in the 5d shell of W, so any level or spin that involves that shell is less sure.", "The remaining notes are on the crystal's structure and ground state.", "The gap in r²SCAN is typically 20 to 30% too narrow, by our tests."], "caution": "Some of these results are doubtful; see the notes after them.", "structure": {"cell": {"a": 8.656, "b": 5.429, "c": 10.803, "beta": 112.31}, "sites": [["Pb", "2a", 0.1837, 0, 0.202], ["Pb", "2a", 0.3122, 0.4523, 0.5213], ["Nb", "2a", 0.342, 0.4465, 0.9302], ["Se", "2a", 0.1142, 0.9479, 0.7932], ["Se", "2a", 0.483, 0.4443, 0.2715], ["Cl", "2a", 0.1421, 0.9306, 0.4523], ["O", "2a", 0.0918, 0.3998, 0.2654], ["O", "2a", 0.1262, 0.2184, 0.8807], ["O", "2a", 0.1759, 0.7344, 0.923], ["O", "2a", 0.3185, 0.3815, 0.1267], ["O", "2a", 0.3289, 0.505, 0.7648], ["O", "2a", 0.421, 0.6967, 0.3339], ["O", "2a", 0.4383, 0.2198, 0.3672], ["O", "2a", 0.4695, 0.1415, 0.9637]], "relaxed_in": "r²SCAN", "starting_structure": "a measured one from the Crystallography Open Database"}, "values": {"host_band_gap_eV": 3.59, "stable_charges": [1, 0], "further_charges_may_be_stable": true, "transition_levels": [{"charges": "+1/0", "above_valence_band_eV": 2.61, "below_conduction_band_eV": 0.98}]}, "ground_state": {"method": "r²SCAN", "program": "our DFT code", "energy_above_hull_meV_per_atom": 0, "magnetic_order": "none"}, "notes_on_the_results": {"notes": ["VASP then ran HSE06 on four of the defect's structures and on the perfect cell, with the atoms held. Those are the states that were stable in r²SCAN or might become so, with any other spin that lay lowest in PBEsol but that neither of the two could hold, and the hybrid hasn't tested any other charge. The valence-band top is the perfect cell's highest level, moved by r²SCAN's step from its k-point to the true top, and the gap of 3.6 eV is HSE06's by our DFT code. These values leave out spin–orbit coupling, which hardly changes the ground state's gap.", "A carrier is widely spread in the hybrid. In so small a cell its exchange with itself and the size correction then make its level too deep, so that isn't settled.", "A charge of −1 isn't counted, since its last carriers are probably the band's own, which only so small a cell holds near the defect.", "As the Fermi level rises through the gap, the defect's charge seems to go from +1 to 0, then −1. (+1/0) lies 2.61 eV above the valence-band top and 0.98 eV below the conduction-band bottom. (0/−1) isn't settled, and came out 3.27 eV above the valence-band top and 0.32 eV below the conduction-band bottom.", "Counting from the valence-band top, the study from r²SCAN's energies, in the same gap, has (+1/0) at 2.53 eV. That study's energy at a charge of 0 isn't plain r²SCAN's, whose self-interaction tends to spread a carrier. The trapped electron's energy is taken from its orbital, as calculated in the same structure without that carrier. Not all of that study's levels are settled.", "At a charge of +1, it has 5 O at 1.74 to 2.07 Å, where Nb had 5 O at 1.78 to 2.13 Å. At a charge of 0, with one unpaired electron and 53% of the atoms' spin on one W, it has 5 O at 1.74 to 2.10 Å, where Nb had 5 O at 1.78 to 2.13 Å. At a charge of −1, it has 5 O at 1.75 to 2.12 Å, where Nb had 5 O at 1.78 to 2.13 Å.", "At a charge of −1 a carrier has a wide orbital, which in so small a cell gains up to 0.14 eV too much by exchange with itself, so it may be bound that much less. With self-interaction taken out, the study in r²SCAN traps an electron 1.06 eV from the conduction-band bottom, at a charge of 0. Methods can differ by half an eV or more on such a carrier, even on one structure.", "Where W has a partly filled d or f shell, its levels are less sure, since its structures and spins come from semilocal functionals, and a hybrid too can misplace such a shell. At a charge of −1 the extra electrons spread widely from each of the search's usual starting structures that settled in PBEsol, whose conduction band lies too low. So four distorted starting structures were relaxed again at a k-point where that band lies 0.33 eV higher. None gave a settled structure with those electrons localised in the gap. A DX centre isn't ruled out.", "No starting structure put a second electron into the first one's distortion, so a state with two may lie lower than any here, which would deepen its level or add one."], "on_the_method": {"known_error": "Twenty donors' levels were 0.13 eV from measured ones on average, but the eight deeper than 0.1 eV were 0.3 off and the worst 1.2."}}, "run_times": {"this_property": ["Our DFT code, r²SCAN single point (28 atoms, 24 k-points): 23 s on 4 vCPUs (AMD EPYC).", "Our DFT code, r²SCAN single point (28 atoms, 96 k-points): 22 s on 16 vCPUs (AMD EPYC).", "Our DFT code, HSE06 single point with band energies (28 atoms, 30 k-points, bands at 2 k-points): 3.6 min on 32 vCPUs (Intel Xeon).", "Our DFT code, r²SCAN single point with band energies (28 atoms, 50 k-points, bands at 4 k-points): 15 s on 16 vCPUs (AMD EPYC).", "Our DFT code, r²SCAN DFPT Γ-point phonons, permittivity and Born charges with their ground state (28 atoms, 36 k-points, further k-points of its own for the field's response): 2.9 min on 16 vCPUs (AMD EPYC).", "pydefect, finite-size charge corrections, 16 runs: 2 to 3 s each on 4 vCPUs (AMD EPYC), summing to 38 s.", "Its runs, timed or not, include those on the perfect crystal, and the semilocal search for the defect's structures."]}}